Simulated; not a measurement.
{"title": "The residual resistivity of VSi2 (C40) with a long-range order of 0.76", "composition, at.%": {"V": 33.3, "Si": 66.7}, "the perfect crystal": "VSi2 (C40), P6_222 (180)", "series": ["The residual resistivity of VSi2 (C40) as it loses its order", "The residual resistivity of silicides with a long-range order of about 0.75"], "method": "The Kubo–Greenwood formula, summed by our own script on the levels and velocities of plane-wave PAW DFT in VASP 6.6.1, in PBEsol, r²SCAN and LDA, all on structures that PBEsol relaxed at 400 eV on 2×2×2 k-points. Each method has one self-consistent run on each cell, on 8 other inequivalent k-points, at 400 eV, with a Gaussian smearing of 0.1 eV and the PBE PAW datasets Si and V_pv. The moments are collinear and began parallel, but were free to turn over, and no other magnetic order was tried. Each spin's resistivity is fitted alone, and the two are combined in parallel, as if no spin flipped. PBEsol comes first, since r²SCAN tends to overestimate metals' moments. Since weak moments are easily lost, each run's charge first settled without spin, and moments of 1.2 μB on each V then had 20 steps of plain mixing, before Pulay's. The atoms' relaxation lacked that care, and may have had smaller moments or none. The perfect crystal was run without spin. A periodic cell conducts perfectly by itself, so each one's conductivity, as a mean over directions, was summed with an added scattering rate η of 0.1 to 0.5 eV (a Lorentzian's half width), and fitted to 1/(ρ + aη) + cη. The result is the cells' mean ρ, and the extrapolation is our own. The atoms are at rest, so it leaves out phonons, as well as grain boundaries, surfaces, spin–orbit coupling and localisation beyond the cell.", "structures found by": "Three supercells of different shapes each had 63 V and 126 Si sites. In each, 10 random atoms of each element swapped places. The long-range order is 1 less the shares of each element's sites that hold the other, so that 0 is random. Each cell was shaken and relaxed on the learned potential PET-MAD, and PBEsol then relaxed its atoms and its cell. The disorder is frozen in, and wasn't annealed. We didn't calculate whether the crystal would hold so much, or would hold it in this form, so a real film may instead have other defects, clusters or a second phase.", "our tests": "We compared about 680 of our results with about 3 defects for each 100 sites, in PBEsol, with the dilute limit by another method and program, which they needn't match exactly. In hosts with ample carriers, about 530 defects with no spin gave a median of 0.99 times that limit, with four fifths between 0.78 and 1.22 times, and all between 0.3 and 2.5. Another 70 weak scatterers, whose limit is under 5 µΩ·cm, gave 0.8 to 2.3 times, and 34 that were run with spin 0.2 to 1.9. In semimetals and other hosts with few carriers, 46 gave 0.1 to 3.3 times. That leaves out the cases that we call unresolved and ten whose guests lay in another place, and no larger amount was compared. The functionals share these errors, so their spread is no bound on them.", "lab check": "This method narrowly passed its lab check on crystals. r²SCAN (or PBEsol, for three with moments) was off by a factor of 1.32 on average, where our limit for passing is 1.35, against the measured residual resistivities of 21 crystals with 2 to 26% of vacancies or solutes. It gave 0.6 to 1.3 times the measured value, but 3.5 times for one nitride whose perfect crystal is unstable. It put in the right order all ten pairs that differ only in amount, and whose measured values differ by over 20%. None had interstitials or exchanged atoms, and none was of NiAl, TiN, Ru, Mo, Rh or Ir.", "doubts": ["Its moments began parallel, and its electrons' spins never flip. Unaligned moments or spin–orbit coupling could raise the value. r²SCAN tends to overestimate metals' moments.", "Some of these results are doubtful; see the notes after them."], "results": {"PBEsol": {"the residual resistivity, in µΩ·cm": 205, "the same from each cell alone, µΩ·cm": [198, 216, 202], "the same from η of 0.2 to 0.6 eV, µΩ·cm": 208, "the same for each spin alone, along the starting moments and against them, as a mean over the cells with spin, µΩ·cm": [410, 410], "the same for the perfect crystal, which should give zero, µΩ·cm": 18.7, "states at the Fermi level, per eV and atom": 0.5, "the perfect crystal's states there": 0.72, "energy over the perfect crystal, eV per atom": 0.213, "mean and largest size of an atom's moment, μB": [0.0, 0.01], "each cell's net moment and the sum of its atoms' moments' sizes, μB": [[0.0, 0.0], [0.0, 0.0], [0.0, 0.0]]}, "r²SCAN": {"the residual resistivity, in µΩ·cm": 215, "the same from each cell alone, µΩ·cm": [204, 224, 216], "the same from η of 0.2 to 0.6 eV, µΩ·cm": 217, "the same for each spin alone, along the starting moments and against them, as a mean over the cells with spin, µΩ·cm": [440, 420], "the same for the perfect crystal, which should give zero, µΩ·cm": 17.2, "states at the Fermi level, per eV and atom": 0.45, "the perfect crystal's states there": 0.66, "energy over the perfect crystal, eV per atom": 0.222, "mean and largest size of an atom's moment, μB": [0.02, 0.82], "each cell's net moment and the sum of its atoms' moments' sizes, μB": [[1.4, 2.5], [2.2, 4.8]]}, "LDA": {"the residual resistivity, in µΩ·cm": 206, "the same from each cell alone, µΩ·cm": [199, 217, 202], "the same from η of 0.2 to 0.6 eV, µΩ·cm": 209, "the same for each spin alone, along the starting moments and against them, as a mean over the cells with spin, µΩ·cm": [410, 410], "the same for the perfect crystal, which should give zero, µΩ·cm": 18.9, "states at the Fermi level, per eV and atom": 0.51, "the perfect crystal's states there": 0.72, "energy over the perfect crystal, eV per atom": 0.215, "mean and largest size of an atom's moment, μB": [0.0, 0.0], "each cell's net moment and the sum of its atoms' moments' sizes, μB": [[0.0, 0.0], [0.0, 0.0], [0.0, 0.0]]}}, "the methods' range, as % of their mean": 5, "each element's rough share of the states at the Fermi level within the atoms' spheres, in PBEsol, %": {"V": 89, "Si": 11}, "the relaxed cells, in PBEsol": {"density, g/cm³": 4.65, "the perfect crystal's density, g/cm³": 4.76, "swelling over the perfect crystal with as many sites, % by volume (unsure by 0.5 points or more)": 2.2, "the largest principal strain of any cell against the perfect crystal, at equal volumes, % (unsure by up to 2 points)": 1.1, "rms move of the atoms from their sites, Å": 0.2, "shortest and typical distance from an atom of the first element to the nearest of the second, Å": {"V–V": [2.42, 2.79], "V–Si": [2.35, 2.46], "Si–Si": [2.37, 2.46]}}, "the first cell": {"vectors, Å": [[-11.377, 3.923, 0.03], [2.305, 3.912, -12.844], [-6.808, -11.767, -6.413]], "atoms, Å": [["Si", -8.96, -1.32, -15.95], ["Si", -12.34, -0.69, -13.88], ["Si", -12.42, -4.56, -5.28], ["Si", -11.33, -2.65, -16.06], ["Si", -8.01, -3.33, -13.87], ["Si", -12.46, -7.09, -5.31], ["Si", -6.8, -5.2, -9.62], ["Si", -10.19, -4.54, -7.49], ["Si", -7.93, -4.58, -11.73], ["Si", -9.06, -6.53, -9.58], ["Si", -5.77, -7.33, -7.5], ["Si", -8.13, -7.3, -11.73], ["Si", -5.23, -2.15, -13.86], ["Si", -4.47, -1.21, -16.1], ["Si", -7.92, -4.52, -5.36], ["Si", -6.77, -2.5, -15.98], ["Si", -3.08, -3.41, -13.93], ["Si", -7.95, -7.16, -5.31], ["Si", -9.15, -1.34, -9.59], ["Si", -7.93, -3.25, -7.46], ["Si", -10.25, -3.27, -11.72], ["Si", -7.73, 1.58, -14.04], ["Si", -9.04, -1.25, -3.27], ["Si", -10.12, 3.28, -13.85], ["Si", -10.31, -0.74, -5.41], ["Si", -11.4, -2.8, -3.2], ["Si", -5.43, 0.55, -14.0], ["Si", -10.24, -3.3, -5.35], ["Si", -3.6, -6.05, -7.61], ["Si", -13.65, -1.36, -9.81], ["Si", -5.73, -4.48, -7.47], ["Si", -3.41, -4.54, -11.79], ["Si", -4.58, -6.56, -9.72], ["Si", -12.34, -3.27, -7.41], ["Si", -14.75, -3.3, -11.75], ["Si", -13.78, -1.32, -3.26], ["Si", -3.23, -0.61, -13.9], ["Si", -2.24, -2.59, -16.07], ["Si", -10.14, 0.56, -13.86], ["Si", -14.75, -3.38, -5.23], ["Si", -4.54, -1.28, -9.61], ["Si", -8.0, -0.62, -7.51], ["Si", -5.78, -0.71, -11.73], ["Si", -6.81, -2.63, -9.54], ["Si", -3.44, -3.16, -7.36], ["Si", -5.7, -3.32, -11.64], ["Si", -4.51, -1.17, -3.15], ["Si", -5.63, 3.3, -13.92], ["Si", -5.68, -0.69, -5.32], ["Si", -6.76, -2.55, -3.24], ["Si", -0.99, 0.66, -13.87], ["Si", -5.61, -3.27, -5.31], ["Si", -6.9, 2.77, -9.8], ["Si", -10.16, 3.27, -7.45], ["Si", -9.08, 1.3, -9.62], ["Si", -5.74, 0.59, -7.57], ["Si", -8.05, 0.62, -11.74], ["Si", -10.63, 1.78, -5.46], ["Si", -6.73, 2.73, -3.17], ["Si", -10.12, 3.21, -0.91], ["Si", -7.96, 3.39, -5.32], ["Si", -9.02, 1.6, -3.29], ["Si", -5.65, 0.69, -1.12], ["Si", -8.18, 0.61, -5.37], ["Si", -11.38, 2.64, -9.57], ["Si", -3.4, -0.7, -7.48], ["Si", -1.2, -0.69, -11.73], ["Si", -2.24, -2.67, -9.57], ["Si", -10.3, 0.55, -7.57], ["Si", -12.5, 0.62, -11.76], ["Si", -11.55, -0.23, -3.35], ["Si", -11.27, 2.77, -3.09], ["Si", -3.39, -0.58, -1.0], ["Si", -1.17, -0.6, -5.29], ["Si", -2.22, -2.58, -3.15], ["Si", -10.26, 0.79, -1.25], ["Si", -12.88, 0.46, -5.52], ["Si", -3.55, 1.94, -7.68], ["Si", -2.29, 2.66, -9.69], ["Si", -5.75, 3.38, -7.56], ["Si", -3.46, 3.26, -11.79], ["Si", -4.67, 1.28, -9.74], ["Si", -1.01, 0.58, -7.43], ["Si", -3.45, 0.61, -11.77], ["Si", -6.01, 1.87, -5.44], ["Si", -9.1, -9.06, -9.71], ["Si", -12.36, -8.56, -7.43], ["Si", -4.46, 1.46, -3.24], ["Si", -1.06, 0.7, -0.96], ["Si", -3.25, 0.66, -5.28], ["Si", -8.41, 5.64, -11.73], ["Si", -11.4, -5.23, -15.97], ["Si", -14.69, -4.57, -13.85], ["Si", -12.71, -4.75, -18.21], ["Si", -10.25, -7.17, -13.79], ["Si", -5.73, 4.46, -11.84], ["Si", -11.31, -5.11, -9.58], ["Si", -14.57, -4.6, -7.42], ["Si", -13.54, -6.46, -9.6], ["Si", -10.12, -7.17, -7.44], ["Si", -12.43, -7.1, -11.7], ["Si", -9.08, 6.59, -9.5], ["Si", -7.92, -8.5, -13.82], ["Si", 1.07, 3.35, -11.68], ["Si", -0.01, 1.31, -9.58], ["Si", -7.88, 4.62, -7.58], ["Si", -10.45, 4.4, -11.68], ["Si", -16.52, -6.08, -7.45], ["Si", -15.86, -5.13, -9.63], ["Si", -8.0, -8.47, -7.48], ["Si", -5.66, -8.47, -11.77], ["Si", -6.75, -10.34, -9.54], ["Si", -14.43, -7.34, -7.42], ["Si", -10.2, 4.61, -5.23], ["Si", -5.66, -4.65, -13.87], ["Si", -5.76, -8.51, -5.27], ["Si", -4.5, -6.49, -15.97], ["Si", -12.45, -3.28, -13.92], ["Si", -14.77, -3.13, -18.08], ["Si", -9.99, -5.71, -17.95], ["Si", -6.8, -5.16, -15.97], ["Si", -10.26, -4.57, -13.84], ["Si", -7.76, -4.46, -18.14], ["Si", -9.07, -6.6, -15.85], ["Si", -5.61, -7.22, -13.87], ["Si", -1.11, 4.58, -11.72], ["V", -14.74, -5.95, -5.4], ["V", -10.16, -2.0, -13.93], ["V", -9.08, -3.99, -16.07], ["V", -10.22, -5.86, -11.69], ["V", -7.89, -5.85, -7.46], ["V", -6.81, -7.8, -9.65], ["V", -10.19, -5.85, -5.33], ["V", -4.52, -3.83, -15.95], ["V", -7.43, -0.94, -13.82], ["V", -12.5, -2.0, -11.81], ["V", -10.21, -1.97, -7.45], ["V", -9.02, -3.93, -9.58], ["V", -12.92, -0.79, -7.64], ["V", -10.22, -0.73, -11.76], ["V", -11.41, -2.52, -9.63], ["V", -12.48, -2.01, -5.23], ["V", -9.05, -3.83, -3.27], ["V", -5.66, -5.88, -11.76], ["V", -13.61, -3.87, -9.53], ["V", -5.71, -5.91, -5.39], ["V", -12.41, 2.0, -13.89], ["V", -11.29, -0.06, -15.98], ["V", -3.56, -4.79, -5.51], ["V", -7.97, -1.99, -11.65], ["V", -5.69, -1.92, -7.46], ["V", -4.5, -3.96, -9.59], ["V", -7.96, -1.91, -5.35], ["V", -3.37, 1.97, -13.9], ["V", -4.48, -3.85, -3.16], ["V", -10.32, 1.93, -11.71], ["V", -7.91, 1.97, -7.45], ["V", -6.84, 0.0, -9.62], ["V", -8.0, 3.19, -12.16], ["V", -7.88, 1.96, -1.16], ["V", -6.85, 0.11, -3.27], ["V", -3.44, -2.0, -11.79], ["V", -12.43, 1.96, -7.41], ["V", -11.39, -0.03, -9.63], ["V", -3.41, -1.85, -5.25], ["V", 1.22, 2.05, -13.76], ["V", -5.72, 1.86, -11.85], ["V", -2.3, 0.04, -9.56], ["V", -10.18, -9.77, -7.44], ["V", -2.18, 0.02, -3.09], ["V", -3.8, 2.97, -5.46], ["V", -12.5, -5.87, -13.91], ["V", -4.53, 3.91, -9.64], ["V", -6.87, 5.34, -9.94], ["V", -14.73, -5.88, -11.74], ["V", -12.38, -5.9, -7.45], ["V", -11.29, -7.76, -9.54], ["V", -12.5, -4.57, -11.71], ["V", -1.15, 1.98, -11.75], ["V", -10.22, 5.87, -7.42], ["V", -9.13, 3.95, -9.6], ["V", -1.04, 1.92, -5.3], ["V", -9.02, 4.07, -3.05], ["V", -5.68, -5.85, -18.09], ["V", -3.38, -5.87, -13.87], ["V", -13.61, -3.86, -16.02], ["V", -13.57, -1.33, -16.0], ["V", -7.91, -5.88, -13.84], ["V", -6.81, -7.85, -15.97]]}, "notes_on_the_results": {"doubts": ["The perfect crystal should give zero, but gives 19 µΩ·cm in PBEsol and 19 µΩ·cm in LDA, as the fit can take low transitions between a crystal's own bands for scattering. But these cells' spectrum in PBEsol is flat on average up to 0.3 eV, and each method's value is within 10% of what its lowest 0.05 eV gives with no fit, so the fit probably doesn't err so here.", "The perfect crystal has few or slow carriers, which so few k-points sample poorly, so with few or weak defects the value may be off severalfold."]}, "run_times": ["relaxations with the learned potential PET-MAD, and not DFT, 4 runs (189 atoms): 39 to 57 s each on 4 vCPUs (AMD EPYC, Intel Xeon).", "PBEsol test for moments, in VASP, 4 runs (189 atoms): 1,002 to 2,083 s each on 32 vCPUs (AMD EPYC, Intel Xeon).", "PBEsol relaxation, in VASP, 4 runs (189 atoms): 495 to 4,056 s each on 32 vCPUs (AMD EPYC).", "r²SCAN single point with optical matrix elements, in VASP, 6 runs (189 atoms): 1,369 to 11,624 s each on 32 vCPUs (AMD EPYC, Intel Xeon).", "PBEsol single point with optical matrix elements, in VASP, 6 runs (189 atoms): 1,446 to 5,152 s each on 32 vCPUs (AMD EPYC, Intel Xeon).", "LDA single point with optical matrix elements, in VASP, 6 runs (189 atoms): 812 to 6,230 s each on 32 vCPUs (AMD EPYC, Intel Xeon)."]}